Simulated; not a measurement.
{"material": "amorphous P₂O₅ on SiGe", "family": "amorphous insulators on silicon, germanium and other cubic channels", "design": {"channel": "SiGe", "host": "P", "guest": null, "share": 0.4, "nitrogen": 0}, "what": "one periodic stack of amorphous P₂O₅ and SiGe(001), with two interfaces", "formula": "Ge44O106P36Si44", "method": "A stack is periodic, with two abrupt interfaces on SiGe(001), and has no native oxide, interlayer, hydrogen or fixed charge. The insulator has just enough extra anions to take the electrons of the faces' cut bonds. The channel is an unstrained, ordered cell of eight atoms, and not a random alloy. The insulator was melted and quenched between the faces by the learned potential PET-MAD, with every mass set to 25 u, under restraints that keep the channel whole, its back bonds free of anions, the anions apart and the film unpolarised. Then r²SCAN relaxed it for up to about eight steps at one k-point, with the channel's inner planes held, and lined up the two sides by the potentials at their atoms. The insulator's edges are medians over 6 cells of the glass alone, which PET-MAD quenched and r²SCAN relaxed. They are from PBE0 with 1/ε∞ of exact exchange, in one snapshot of PET-MAD's zero-point and 300 K vibrations. The channel's edges are HSE06's at r²SCAN's lattice, with the valence edge raised as spin–orbit coupling raises r²SCAN's. The code is our DFT code, but for the channel's lattice and spin–orbit shift and the glass's ε∞, which are VASP's.", "check_against_measurements": {"summary": "This method failed its check, against internal photoemission from one group on 12 channels and photoemission from seven groups on silicon. Between channels, a change in the insulator's conduction edge over the channel's valence edge was 0.68 eV off (root mean square), where 0.5 was allowed and predicting no change gives 0.70. A change of insulator was 0.69 eV off for electrons, against 0.64, and 0.87 for holes, against 0.92. Without silica, both were about twice as far off as predicting no change. Against internal photoemission, the conduction edges of insulators other than silica lay 0.5 eV too low on silicon, on average, and 0.5 eV too high on germanium. Barriers for holes were 0.7 eV too high on average, and Al₂O₃'s and HfO₂'s on silicon 0.9 to 2.3 eV too high. Nine of the alloy channels weren't compared, SiGe among them. The channel's gap, which the barrier for electrons subtracts, is unchecked, as are the density, the permittivity and the bonds.", "properties": {}}, "caveats": ["The potential feels no long-range field, and it sets where the ions near the interface end up, and so the interface's dipole. Melting eight pairs again in r²SCAN moved their mean barriers by up to 0.7 eV, and the standard errors leave that out.", "A stack has a gap if r²SCAN gives it over 0.3 eV at its one k-point. The others are averaged in, and the mean is unsound if they are the majority.", "By our own rule, a cell is partly crystallised if its cations' strongest Bragg peak is over half a perfect crystal's. Glassy ones have 0.15 to 0.4 of it, and some lie between.", "The hybrid's gaps of these glasses can miss those of real films by about 2 eV either way. Silica's is 9.9 eV against a measured 8.9 (Afanas'ev and Stesmans, 2000)."], "this_stack": {"electron_barrier_ev": 5.38, "hole_barrier_ev": 2.647, "r2scan_gap_at_one_k_point_ev": 1.067}, "mean_of_all_stacks": {"electron_barrier_ev": 3.925, "hole_barrier_ev": 4.102, "percent_with_a_gap": 50.0}, "partly_crystallised": false, "strongest_bragg_peak_of_the_cations": 0.225, "mean_atom_of_the_channel_faces": {"bonds_to_insulator_anions": 2.188, "bonds_to_insulator_cations": 0.0, "bonds_along_the_face": 0.0, "share_with_under_four_bonds": 0.0}, "largest_force_left_ev_angstrom": 0.1, "quench_ps": 13.8, "structure_from_learned_potential": {"lattice_angstrom": [[11.106, 0.0, 0.0], [0.0, 11.106, 0.0], [0.0, 0.0, 40.945]], "sites_fractional": [["Si", 0.0364, 0.0177, 0.3393], ["Ge", 0.2355, 0.2311, 0.3382], ["Si", 0.024, 0.5233, 0.339], ["Ge", 0.2393, 0.7219, 0.3367], ["Si", 0.5359, 0.0132, 0.3381], ["Ge", 0.7417, 0.2237, 0.3333], ["Si", 0.5692, 0.4996, 0.3533], ["Ge", 0.7184, 0.7427, 0.3364], ["Si", 0.1218, 0.3785, 0.3056], ["Ge", 0.3819, 0.1169, 0.307], ["Si", 0.1247, 0.8701, 0.3056], ["Ge", 0.3989, 0.6061, 0.3074], ["Si", 0.6218, 0.3808, 0.3072], ["Ge", 0.8937, 0.115, 0.3039], ["Si", 0.6166, 0.8763, 0.3004], ["Ge", 0.8791, 0.6292, 0.3076], ["Si", 0.0057, 0.252, 0.2711], ["Ge", 0.249, 0.9977, 0.2719], ["Si", 0.0005, 0.7512, 0.2717], ["Ge", 0.2513, 0.504, 0.2721], ["Si", 0.5012, 0.2503, 0.2729], ["Ge", 0.7514, 0.0004, 0.2703], ["Si", 0.495, 0.7454, 0.2704], ["Ge", 0.7495, 0.5029, 0.2727], ["Si", 0.1223, 0.125, 0.2373], ["Ge", 0.3778, 0.375, 0.2373], ["Si", 0.1223, 0.625, 0.2373], ["Ge", 0.3778, 0.875, 0.2373], ["Si", 0.6223, 0.125, 0.2373], ["Ge", 0.8778, 0.375, 0.2373], ["Si", 0.6223, 0.625, 0.2373], ["Ge", 0.8778, 0.875, 0.2373], ["Si", 0.0027, 0.0, 0.2034], ["Ge", 0.2472, 0.25, 0.2034], ["Si", 0.0027, 0.5, 0.2034], ["Ge", 0.2472, 0.75, 0.2034], ["Si", 0.5027, 0.0, 0.2034], ["Ge", 0.7472, 0.25, 0.2034], ["Si", 0.5027, 0.5, 0.2034], ["Ge", 0.7472, 0.75, 0.2034], ["Si", 0.1223, 0.375, 0.1695], ["Ge", 0.3778, 0.125, 0.1695], ["Si", 0.1223, 0.875, 0.1695], ["Ge", 0.3778, 0.625, 0.1695], ["Si", 0.6223, 0.375, 0.1695], ["Ge", 0.8778, 0.125, 0.1695], ["Si", 0.6223, 0.875, 0.1695], ["Ge", 0.8778, 0.625, 0.1695], ["Si", 0.0027, 0.25, 0.1356], ["Ge", 0.2472, 0.0, 0.1356], ["Si", 0.0027, 0.75, 0.1356], ["Ge", 0.2472, 0.5, 0.1356], ["Si", 0.5027, 0.25, 0.1356], ["Ge", 0.7472, 0.0, 0.1356], ["Si", 0.5027, 0.75, 0.1356], ["Ge", 0.7472, 0.5, 0.1356], ["Si", 0.1223, 0.125, 0.1017], ["Ge", 0.3778, 0.375, 0.1017], ["Si", 0.1223, 0.625, 0.1017], ["Ge", 0.3778, 0.875, 0.1017], ["Si", 0.6223, 0.125, 0.1017], ["Ge", 0.8778, 0.375, 0.1017], ["Si", 0.6223, 0.625, 0.1017], ["Ge", 0.8778, 0.875, 0.1017], ["Si", 0.0067, 0.9985, 0.0672], ["Ge", 0.2443, 0.251, 0.0675], ["Si", 0.004, 0.4996, 0.067], ["Ge", 0.2488, 0.7489, 0.0688], ["Si", 0.5031, 0.0019, 0.0697], ["Ge", 0.7488, 0.25, 0.067], ["Si", 0.5083, 0.4995, 0.0673], ["Ge", 0.7498, 0.7466, 0.0674], ["Si", 0.1265, 0.3775, 0.0319], ["Ge", 0.3654, 0.1121, 0.0369], ["Si", 0.1135, 0.8587, 0.0351], ["Ge", 0.3903, 0.6341, 0.0359], ["Si", 0.6232, 0.3745, 0.0321], ["Ge", 0.8923, 0.132, 0.0333], ["Si", 0.6308, 0.8843, 0.0368], ["Ge", 0.8792, 0.6237, 0.0326], ["Si", 0.9923, 0.2701, 0.9976], ["Ge", 0.2608, 0.9641, 0.0015], ["Si", 0.0155, 0.718, 0.9958], ["Ge", 0.2459, 0.5284, 0.0025], ["Si", 0.5102, 0.2196, 0.0083], ["Ge", 0.7405, 0.0254, 0.0009], ["Si", 0.489, 0.789, 0.0055], ["Ge", 0.7774, 0.4717, 0.9971], ["O", 0.0504, 0.2054, 0.9645], ["O", 0.0142, 0.7868, 0.9184], ["O", 0.7047, 0.1941, 0.6068], ["O", 0.5098, 0.8423, 0.9227], ["P", 0.5127, 0.5479, 0.6856], ["O", 0.7606, 0.9916, 0.4715], ["O", 0.7646, 0.9711, 0.6054], ["P", 0.9728, 0.8612, 0.397], ["O", 0.3339, 0.5332, 0.8225], ["O", 0.9811, 0.0709, 0.5268], ["O", 0.7415, 0.0342, 0.9557], ["O", 0.6164, 0.1257, 0.0021], ["P", 0.6174, 0.878, 0.3954], ["O", 0.577, 0.7374, 0.9757], ["O", 0.5127, 0.3118, 0.4085], ["P", 0.8277, 0.2485, 0.4108], ["P", 0.7923, 0.0902, 0.5944], ["O", 0.1255, 0.3333, 0.3845], ["O", 0.4789, 0.3969, 0.928], ["O", 0.5287, 0.5049, 0.8495], ["O", 0.9518, 0.2691, 0.5556], ["P", 0.2659, 0.375, 0.4584], ["P", 0.0696, 0.8712, 0.9456], ["O", 0.3661, 0.0608, 0.4917], ["O", 0.5084, 0.2442, 0.661], ["O", 0.0372, 0.0719, 0.4659], ["P", 0.4427, 0.5029, 0.9538], ["O", 0.4347, 0.4705, 0.3711], ["P", 0.2115, 0.5975, 0.8117], ["P", 0.9696, 0.2725, 0.5945], ["O", 0.3516, 0.9181, 0.8322], ["P", 0.2753, 0.05, 0.5217], ["O", 0.5323, 0.184, 0.5196], ["O", 0.3415, 0.2627, 0.3729], ["O", 0.6513, 0.4023, 0.5829], ["O", 0.661, 0.4456, 0.3832], ["O", 0.2649, 0.802, 0.375], ["O", 0.1947, 0.8459, 0.9553], ["O", 0.3887, 0.5323, 0.705], ["O", 0.7226, 0.8406, 0.3716], ["O", 0.9475, 0.744, 0.3825], ["P", 0.3939, 0.3635, 0.3932], ["O", 0.3242, 0.0308, 0.5538], ["O", 0.8616, 0.3571, 0.6067], ["P", 0.1611, 0.1791, 0.8703], ["O", 0.1859, 0.1754, 0.9154], ["P", 0.6752, 0.5299, 0.8514], ["O", 0.1836, 0.3049, 0.8632], ["O", 0.3443, 0.5467, 0.8851], ["O", 0.0475, 0.0066, 0.935], ["O", 0.2533, 0.703, 0.7256], ["P", 0.9991, 0.6413, 0.9266], ["O", 0.3131, 0.8778, 0.4326], ["P", 0.3836, 0.789, 0.8173], ["P", 0.5632, 0.3617, 0.6622], ["O", 0.5667, 0.6654, 0.6873], ["P", 0.7895, 0.9985, 0.4374], ["O", 0.4507, 0.2432, 0.9702], ["O", 0.0998, 0.8718, 0.4134], ["O", 0.1563, 0.3053, 0.453], ["O", 0.5304, 0.1365, 0.4555], ["O", 0.4637, 0.1817, 0.9111], ["O", 0.6984, 0.6593, 0.8523], ["O", 0.2297, 0.0754, 0.9686], ["O", 0.1019, 0.5701, 0.9174], ["P", 0.8838, 0.176, 0.5321], ["O", 0.6856, 0.4923, 0.8959], ["O", 0.8528, 0.1844, 0.9185], ["O", 0.2293, 0.5165, 0.4659], ["O", 0.1017, 0.5735, 0.829], ["O", 0.7919, 0.1101, 0.5555], ["O", 0.7185, 0.3052, 0.4285], ["P", 0.4069, 0.5703, 0.8547], ["O", 0.0863, 0.3085, 0.6057], ["P", 0.7405, 0.1307, 0.9286], ["O", 0.5174, 0.4921, 0.9835], ["O", 0.5713, 0.2023, 0.8552], ["O", 0.4727, 0.6179, 0.9332], ["P", 0.2676, 0.6039, 0.6968], ["O", 0.5738, 0.7881, 0.4179], ["P", 0.0321, 0.4068, 0.3998], ["O", 0.2113, 0.6713, 0.4213], ["O", 0.0353, 0.6781, 0.7516], ["O", 0.632, 0.1189, 0.3467], ["P", 0.5451, 0.1183, 0.881], ["P", 0.5119, 0.2657, 0.9375], ["P", 0.1359, 0.5984, 0.4479], ["O", 0.0624, 0.5091, 0.4237], ["O", 0.2181, 0.5626, 0.7738], ["O", 0.9552, 0.4705, 0.3725], ["O", 0.5183, 0.9412, 0.3732], ["O", 0.6565, 0.0699, 0.9019], ["O", 0.1357, 0.1143, 0.3516], ["P", 0.132, 0.1179, 0.9449], ["P", 0.3316, 0.9758, 0.8671], ["O", 0.5876, 0.4282, 0.6968], ["O", 0.7355, 0.4278, 0.8367], ["O", 0.6494, 0.2458, 0.9404], ["O", 0.6839, 0.9939, 0.4117], ["O", 0.954, 0.6419, 0.9627], ["O", 0.8514, 0.1253, 0.4259], ["P", 0.0817, 0.0668, 0.499], ["O", 0.9354, 0.3301, 0.4201], ["O", 0.9225, 0.1413, 0.6047], ["O", 0.5939, 0.4934, 0.4424], ["O", 0.4904, 0.4808, 0.6508], ["O", 0.2893, 0.1074, 0.8608], ["O", 0.9656, 0.97, 0.3724], ["O", 0.429, 0.7125, 0.8481], ["O", 0.4622, 0.7941, 0.7894], ["O", 0.1815, 0.1594, 0.5134], ["O", 0.691, 0.3705, 0.6441], ["O", 0.3073, 0.494, 0.9604], ["P", 0.6204, 0.4037, 0.4181], ["O", 0.6848, 0.6961, 0.9249], ["O", 0.0553, 0.6691, 0.4677], ["O", 0.6061, 0.6384, 0.3506], ["O", 0.8764, 0.6057, 0.9082], ["O", 0.8378, 0.2313, 0.5028], ["O", 0.1435, 0.6461, 0.9948], ["O", 0.8141, 0.2455, 0.3744], ["O", 0.4727, 0.0014, 0.8761], ["P", 0.5559, 0.7351, 0.9379], ["O", 0.8895, 0.3629, 0.986], ["P", 0.7194, 0.3374, 0.6071], ["O", 0.3171, 0.4158, 0.4199], ["O", 0.1714, 0.9577, 0.5084], ["P", 0.1498, 0.6242, 0.7441], ["P", 0.4844, 0.1436, 0.4886], ["O", 0.3931, 0.8829, 0.9904], ["O", 0.135, 0.6077, 0.35], ["O", 0.1657, 0.5243, 0.7154], ["O", 0.2514, 0.7367, 0.8115], ["O", 0.9836, 0.854, 0.9758], ["O", 0.2559, 0.6388, 0.6631], ["O", 0.2681, 0.9049, 0.8912], ["P", 0.7484, 0.5696, 0.9206], ["O", 0.7456, 0.5079, 0.9539], ["P", 0.2324, 0.8104, 0.4119], ["O", 0.8857, 0.9028, 0.4254], ["O", 0.0601, 0.0973, 0.866], ["O", 0.3716, 0.3381, 0.4775]]}, "structure_after_r2scan": {"lattice_angstrom": [[11.106, 0.0, 0.0], [0.0, 11.106, 0.0], [0.0, 0.0, 40.945]], "sites_fractional": [["Si", 0.0396, 0.0172, 0.3382], ["Ge", 0.2372, 0.2314, 0.3371], ["Si", 0.0258, 0.5219, 0.3382], ["Ge", 0.2455, 0.7174, 0.3349], ["Si", 0.5382, 0.0093, 0.3372], ["Ge", 0.7446, 0.2173, 0.3309], ["Si", 0.5772, 0.4931, 0.3529], ["Ge", 0.7185, 0.7385, 0.335], ["Si", 0.1213, 0.3759, 0.3051], ["Ge", 0.3832, 0.115, 0.307], ["Si", 0.1302, 0.8679, 0.3056], ["Ge", 0.4015, 0.5981, 0.3066], ["Si", 0.6272, 0.3767, 0.3071], ["Ge", 0.8951, 0.1091, 0.3024], ["Si", 0.6152, 0.8705, 0.2997], ["Ge", 0.8805, 0.6288, 0.3075], ["Si", 0.005, 0.2503, 0.2705], ["Ge", 0.2494, 0.9979, 0.2714], ["Si", 0.0015, 0.7522, 0.2716], ["Ge", 0.2494, 0.5024, 0.2715], ["Si", 0.5015, 0.25, 0.2728], ["Ge", 0.7488, 0.9968, 0.2697], ["Si", 0.4917, 0.7418, 0.2698], ["Ge", 0.7502, 0.5026, 0.2723], ["Si", 0.1223, 0.125, 0.2373], ["Ge", 0.3778, 0.375, 0.2373], ["Si", 0.1223, 0.625, 0.2373], ["Ge", 0.3778, 0.875, 0.2373], ["Si", 0.6223, 0.125, 0.2373], ["Ge", 0.8778, 0.375, 0.2373], ["Si", 0.6223, 0.625, 0.2373], ["Ge", 0.8778, 0.875, 0.2373], ["Si", 0.0027, 0.0, 0.2034], ["Ge", 0.2472, 0.25, 0.2034], ["Si", 0.0027, 0.5, 0.2034], ["Ge", 0.2472, 0.75, 0.2034], ["Si", 0.5027, 0.0, 0.2034], ["Ge", 0.7472, 0.25, 0.2034], ["Si", 0.5027, 0.5, 0.2034], ["Ge", 0.7472, 0.75, 0.2034], ["Si", 0.1223, 0.375, 0.1695], ["Ge", 0.3778, 0.125, 0.1695], ["Si", 0.1223, 0.875, 0.1695], ["Ge", 0.3778, 0.625, 0.1695], ["Si", 0.6223, 0.375, 0.1695], ["Ge", 0.8778, 0.125, 0.1695], ["Si", 0.6223, 0.875, 0.1695], ["Ge", 0.8778, 0.625, 0.1695], ["Si", 0.0027, 0.25, 0.1356], ["Ge", 0.2472, 0.0, 0.1356], ["Si", 0.0027, 0.75, 0.1356], ["Ge", 0.2472, 0.5, 0.1356], ["Si", 0.5027, 0.25, 0.1356], ["Ge", 0.7472, 0.0, 0.1356], ["Si", 0.5027, 0.75, 0.1356], ["Ge", 0.7472, 0.5, 0.1356], ["Si", 0.1223, 0.125, 0.1017], ["Ge", 0.3778, 0.375, 0.1017], ["Si", 0.1223, 0.625, 0.1017], ["Ge", 0.3778, 0.875, 0.1017], ["Si", 0.6223, 0.125, 0.1017], ["Ge", 0.8778, 0.375, 0.1017], ["Si", 0.6223, 0.625, 0.1017], ["Ge", 0.8778, 0.875, 0.1017], ["Si", 0.0045, 0.9988, 0.0675], ["Ge", 0.2437, 0.2505, 0.0677], ["Si", 0.0007, 0.5008, 0.0669], ["Ge", 0.2483, 0.7492, 0.0689], ["Si", 0.499, 0.0048, 0.0693], ["Ge", 0.747, 0.2503, 0.0668], ["Si", 0.5057, 0.5013, 0.0674], ["Ge", 0.7477, 0.7478, 0.0676], ["Si", 0.1224, 0.3758, 0.0322], ["Ge", 0.3552, 0.1072, 0.0356], ["Si", 0.1089, 0.857, 0.0358], ["Ge", 0.3858, 0.6318, 0.035], ["Si", 0.6161, 0.3735, 0.0321], ["Ge", 0.8862, 0.1263, 0.0327], ["Si", 0.6231, 0.8807, 0.0367], ["Ge", 0.8708, 0.6216, 0.0321], ["Si", 0.9832, 0.2715, 0.9991], ["Ge", 0.2468, 0.9571, 0.9985], ["Si", 0.0104, 0.7168, 0.9979], ["Ge", 0.2397, 0.5263, 0.0022], ["Si", 0.5029, 0.2174, 0.0091], ["Ge", 0.7292, 0.0223, 0.0013], ["Si", 0.4801, 0.7887, 0.0049], ["Ge", 0.7664, 0.4706, 0.9968], ["O", 0.0393, 0.2132, 0.9652], ["O", 0.008, 0.7925, 0.9204], ["O", 0.6562, 0.1912, 0.5905], ["O", 0.5056, 0.841, 0.921], ["P", 0.4847, 0.5315, 0.6759], ["O", 0.7756, 0.9836, 0.4706], ["O", 0.7035, 0.9645, 0.588], ["P", 0.9787, 0.854, 0.3945], ["O", 0.3079, 0.5227, 0.8232], ["O", 0.9652, 0.076, 0.5223], ["O", 0.7299, 0.0236, 0.9557], ["O", 0.6109, 0.1277, 0.0008], ["P", 0.6194, 0.8715, 0.3941], ["O", 0.5642, 0.7373, 0.9747], ["O", 0.536, 0.2919, 0.4005], ["P", 0.8424, 0.2346, 0.4073], ["P", 0.7411, 0.0838, 0.5793], ["O", 0.15, 0.3684, 0.3833], ["O", 0.4774, 0.3939, 0.9286], ["O", 0.5091, 0.516, 0.848], ["O", 0.9083, 0.2718, 0.5488], ["P", 0.2727, 0.3696, 0.4554], ["P", 0.0527, 0.877, 0.9484], ["O", 0.3588, 0.1222, 0.4978], ["O", 0.4599, 0.2228, 0.6584], ["O", 0.0493, 0.0582, 0.4643], ["P", 0.4393, 0.5029, 0.9531], ["O", 0.4421, 0.4583, 0.3701], ["P", 0.1878, 0.5844, 0.8092], ["P", 0.9238, 0.2575, 0.5877], ["O", 0.3033, 0.9032, 0.8403], ["P", 0.2621, 0.1156, 0.5255], ["O", 0.5296, 0.2585, 0.5183], ["O", 0.3433, 0.2511, 0.3731], ["O", 0.6152, 0.4169, 0.5789], ["O", 0.6732, 0.4466, 0.3828], ["O", 0.2739, 0.7909, 0.3742], ["O", 0.1792, 0.8571, 0.9594], ["O", 0.365, 0.529, 0.6979], ["O", 0.7252, 0.8386, 0.3699], ["O", 0.9536, 0.7385, 0.3789], ["P", 0.4104, 0.3468, 0.3917], ["O", 0.2958, 0.1295, 0.5592], ["O", 0.8197, 0.342, 0.6014], ["P", 0.1234, 0.1592, 0.8702], ["O", 0.1587, 0.1799, 0.9144], ["P", 0.6438, 0.5757, 0.8512], ["O", 0.1159, 0.2819, 0.8586], ["O", 0.328, 0.4959, 0.8857], ["O", 0.0299, 0.0113, 0.9386], ["O", 0.2554, 0.7088, 0.7233], ["P", 0.9944, 0.6448, 0.9272], ["O", 0.3144, 0.8452, 0.4342], ["P", 0.3435, 0.7768, 0.8258], ["P", 0.5209, 0.3367, 0.6561], ["O", 0.5445, 0.6462, 0.674], ["P", 0.7976, 0.9874, 0.4361], ["O", 0.4417, 0.2435, 0.9713], ["O", 0.106, 0.8635, 0.4108], ["O", 0.174, 0.2902, 0.4469], ["O", 0.5053, 0.1948, 0.4565], ["O", 0.451, 0.1769, 0.9125], ["O", 0.6333, 0.7013, 0.8616], ["O", 0.2195, 0.0842, 0.9682], ["O", 0.0989, 0.5797, 0.9163], ["P", 0.8618, 0.1768, 0.5224], ["O", 0.6794, 0.5044, 0.8935], ["O", 0.841, 0.1723, 0.9182], ["O", 0.2315, 0.5065, 0.4619], ["O", 0.0733, 0.5445, 0.8214], ["O", 0.7576, 0.1079, 0.5407], ["O", 0.739, 0.2986, 0.4257], ["P", 0.377, 0.5512, 0.8567], ["O", 0.0417, 0.2806, 0.6005], ["P", 0.7282, 0.1205, 0.9285], ["O", 0.5148, 0.4964, 0.9828], ["O", 0.5654, 0.214, 0.8584], ["O", 0.4693, 0.615, 0.9309], ["P", 0.2512, 0.6145, 0.6929], ["O", 0.5742, 0.7769, 0.4149], ["P", 0.0389, 0.4094, 0.3988], ["O", 0.1983, 0.6531, 0.4165], ["O", 0.0414, 0.7035, 0.7524], ["O", 0.6352, 0.114, 0.3453], ["P", 0.5336, 0.1214, 0.8814], ["P", 0.5032, 0.2618, 0.9384], ["P", 0.1329, 0.5914, 0.4467], ["O", 0.0432, 0.5003, 0.4276], ["O", 0.2159, 0.5683, 0.7712], ["O", 0.9568, 0.4693, 0.3721], ["O", 0.5207, 0.9395, 0.3727], ["O", 0.641, 0.0625, 0.9019], ["O", 0.1312, 0.1207, 0.3511], ["P", 0.1178, 0.1239, 0.9455], ["P", 0.3123, 0.9842, 0.8716], ["O", 0.5547, 0.4123, 0.6889], ["O", 0.7258, 0.5114, 0.8302], ["O", 0.6397, 0.2365, 0.9408], ["O", 0.6858, 0.9833, 0.4122], ["O", 0.9529, 0.6399, 0.9633], ["O", 0.8601, 0.1109, 0.4223], ["P", 0.079, 0.0789, 0.4982], ["O", 0.9589, 0.3055, 0.4148], ["O", 0.8698, 0.1253, 0.5934], ["O", 0.5922, 0.4649, 0.4418], ["O", 0.4507, 0.4561, 0.6432], ["O", 0.2627, 0.1095, 0.8613], ["O", 0.9704, 0.9664, 0.3712], ["O", 0.3705, 0.6966, 0.8575], ["O", 0.4354, 0.7815, 0.801], ["O", 0.1506, 0.1975, 0.5104], ["O", 0.6463, 0.3348, 0.6371], ["O", 0.3041, 0.4949, 0.9601], ["P", 0.6324, 0.3876, 0.416], ["O", 0.6838, 0.6968, 0.9276], ["O", 0.0691, 0.6702, 0.4685], ["O", 0.6081, 0.6335, 0.3499], ["O", 0.8723, 0.6108, 0.9085], ["O", 0.837, 0.232, 0.4911], ["O", 0.1411, 0.6475, 0.995], ["O", 0.8238, 0.2344, 0.3711], ["O", 0.4569, 0.0114, 0.8716], ["P", 0.5503, 0.7343, 0.9367], ["O", 0.8794, 0.3617, 0.9873], ["P", 0.6763, 0.3304, 0.5991], ["O", 0.3538, 0.3983, 0.4224], ["O", 0.1807, 0.9974, 0.515], ["P", 0.1479, 0.639, 0.7425], ["P", 0.4623, 0.2247, 0.4894], ["O", 0.3842, 0.8807, 0.9894], ["O", 0.1388, 0.605, 0.3478], ["O", 0.1462, 0.5425, 0.7128], ["O", 0.2154, 0.7253, 0.8152], ["O", 0.9672, 0.8522, 0.9778], ["O", 0.2318, 0.6567, 0.6601], ["O", 0.2683, 0.9325, 0.9018], ["P", 0.7435, 0.5704, 0.9201], ["O", 0.7443, 0.4993, 0.9519], ["P", 0.2341, 0.793, 0.4105], ["O", 0.89, 0.8899, 0.423], ["O", 0.0424, 0.056, 0.8703], ["O", 0.3604, 0.3454, 0.4829]]}, "definitions": "The barrier for holes is the channel's valence edge less the insulator's, and that for electrons is the insulator's conduction edge less the channel's. By our own rule, the glass's valence edge passes over one filled level for every 20 anions, which in oxides usually puts it 0.2 to 0.7 eV under the highest, and with nitrogen can put it further. Its conduction edge passes over up to as many empty levels that are spread over fewer than ten atoms.", "run_times": ["r²SCAN and HSE06 on the channel's crystal in our DFT code (8 atoms): 40 s on 16 vCPUs (AMD EPYC).", "melt, quench and vibrations of the glass with PET-MAD, 6 runs (112 atoms): 2,227 to 4,585 s each on 4 vCPUs (AMD EPYC).", "r²SCAN relaxation of the glass in our DFT code, 6 runs (112 atoms): 419 to 1,302 s each on 16 vCPUs (AMD EPYC, Intel Xeon).", "levels of the glass in our DFT code, once with HSE06 and twice with dielectric-dependent PBE0, 6 runs (112 atoms): 231 to 445 s each on 16 vCPUs (AMD EPYC, Intel Xeon).", "melt and quench of the insulator on the channel with PET-MAD, 10 runs (230 atoms): 1,187 to 2,757 s each on 16 vCPUs (AMD EPYC).", "r²SCAN relaxation of the stack in our DFT code, 10 runs (230 atoms): 268 to 618 s each on 16 vCPUs (AMD EPYC, Intel Xeon)."]}